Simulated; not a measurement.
{"formula": "SmAlO3", "space_group": "Pnma", "property": "the electronic and static permittivities, Born charges and optical vibrations at Γ", "method": {"name": "the dielectric response, starting from the crystal as relaxed in BLYP", "program": "our DFT code", "run_in": "BLYP", "as_run": ["Our DFT code calculated the response to a field and the vibrations at Γ by perturbation theory in BLYP, for the relaxed crystal."], "by_quantity": ["birefringence: BLYP, of the electrons alone, at long wavelengths; in size", "refractive index: BLYP, of the electrons alone, at long wavelengths"], "in_general": "Perturbation theory gives the electronic permittivity and, except in most magnets, the Born charges. Where it can't take the ground state's functional, another stands in. Harmonic vibrations give the ions' part. Against measurements, r²SCAN's electronic permittivity was typically 5% off (HSE06's 2%), at worst 31% high or 66% low, and the top frequency 3%. Across 120 crystals, r²SCAN's static permittivity was typically 4% off below 20, and 21% above. Our DFT code gives the electrons' response and force constants. A repeat uses VASP. Our own scripts take slopes where runs give only forces or Berry phases, impose symmetry and sum rules, find the modes, and apply Gonze and Lee's formulas.", "caveats": ["Our PAW files hold the 4f electrons of Sm in the core, as those of a trivalent ion, so its 4f moments and levels are left out unless a method treats that shell by name."]}, "notes": ["Our DFT code calculated the response to a field and the vibrations at Γ by perturbation theory in BLYP, for the relaxed crystal."], "values": {"electronic_permittivity": 4.24, "static_permittivity": 21.3, "refractive_index": 2.06, "birefringence": 0.039, "lowest_optical_vibration_at_Γ_in_cm⁻¹": 92, "highest_vibration_at_Γ_without_the_longitudinal_shift_in_cm⁻¹": 688, "highest_vibration_at_Γ_with_the_longitudinal_shift_in_cm⁻¹": 688}, "structure": {"cell": {"a": 5.423, "b": 7.611, "c": 5.361}, "sites": [["Sm", "4c", 0.039, 0.25, 0.4909], ["Al", "4a", 0, 0, 0], ["O", "4c", 0.4846, 0.25, 0.573], ["O", "8d", 0.2166, 0.5391, 0.7175]], "relaxed_in": "BLYP", "starting_structure": "a measured one from the Crystallography Open Database"}, "notes_on_the_results": {"notes": ["Electronic permittivity ε∞, with the ions held: 4.25 along a, 4.16 along b and 4.32 along c, with a mean of 4.24. Well below the gap and above the vibrations, the mean gives a refractive index of 2.060, and the birefringence is 0.039.", "Born charges in e, as means over directions: Sm +4.05, Al +3.02, O1 −2.36 (principal values −2.57, −2.41 and −2.09), O2 −2.36.", "Static permittivity, with the ions free and the cell held: 22.0 along a, 20.5 along b and 21.5 along c, with a mean of 21.3. Of the 17.1 that the ions add to the mean, 3.74 comes from the vibration at 192 cm⁻¹ (kinetic energy 50% O, 34% Sm and 16% Al), 3.63 from that at 196 cm⁻¹ (52% O, 32% Sm and 16% Al) and 3.55 from that at 191 cm⁻¹ (54% O, 31% Sm and 15% Al). The lowest vibration that adds 0.1 or more is at 123 cm⁻¹ (89% Sm), and adds 0.22. The polar vibrations' mean frequency, weighted by what each adds and taken over inverse squares, is 222 cm⁻¹.", "Optical vibrations at Γ, without the longitudinal shift, run from 92 to 688 cm⁻¹, and number 57. The lowest one's kinetic energy is 95% Sm, and the highest one's 100% O. With the field that a long polar wave brings, the polar vibrations reach 681 cm⁻¹ at most, so the highest frequency is still the 688 of one that isn't polar."]}, "run_times": {"this_calculation": ["Our DFT code, BLYP DFPT Γ-point phonons, permittivity and Born charges with their ground state (20 atoms, 36 k-points, 144-point k-mesh for the field's response in a reduced basis): 54 s on 16 vCPUs (AMD EPYC)."]}}